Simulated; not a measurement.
{"property": "capture of carriers at a defect's level", "host": "monoclinic HfO₂", "formula": "HfO2", "space_group": "P2_1/c", "defect": "F on a site of O next to In on a site of Hf", "symbol": "F_O–In_Hf", "level": "(+1/0)", "lies_on": "site 2 of O's 2 kinds (3 Hf at a mean 2.08 Å in the crystal)", "series": ["Capture at the levels of F_O–In_Hf in monoclinic HfO₂", "Capture at the (+1/0) level of F_O in monoclinic HfO₂, alone and with a neighbouring defect", "Capture at the (+1/0) level of In_Hf in monoclinic HfO₂, alone and with a neighbouring defect"], "method": "Every value is calculated by DFT, and not measured, in our plane-wave PAW DFT code. Each is under its method's name: the screened hybrid HSE06; DD-r²SCAN, which is r²SCAN with a share of 1/ε∞ = 0.22 of unscreened exact exchange; the middle-range hybrid HISS; or plain r²SCAN, whose gap is too narrow. The cell has 144 sites, on r²SCAN's lattice, with one mean-value k-point and smooth cutoffs centred on 510 eV (HSE06 and HISS) and 570 eV (DD-r²SCAN and r²SCAN). Each charge's start came from a search of many sites, shapes and spins in r²SCAN and HSE06, on an earlier build. HSE06 relaxed those starts. To find two states that a downhill path joins, one charge's structure is then given the other charge and relaxed. Each method relaxed both states at those spins, and followed each along the line through the minima, with closed shells kept unpolarised. Lower electronic states were searched for at both minima's structures, and not at the other points. The points take a looser SCF tolerance than the default, which moved a test's energy by under 0.2 meV. Where the carrier leaves its orbital on the defect, the difference of the two curves is extended as a straight line. Levels have Kumagai and Oba's correction (Phys. Rev. B 89, 195205), and count from that method's own band edges. The ions beyond the cell are added, as a second vibration that a point charge displaces, to the relaxation energies, Huang–Rhys factors, light, barriers and cross-sections. Cross-sections follow Alkauskas, Yan and Van de Walle (Phys. Rev. B 90, 075202), on each method's anharmonic curves. All take HSE06's electron–phonon coupling with the bands within 26 meV of the edge, uncorrected for the cell's charge, and a point charge's Sommerfeld factor at HSE06's harmonic mean mass. That analysis is by our own code. There is no spin–orbit coupling, dispersion term, vibrational entropy or narrowing of the gap by vibrations.", "lab_check": {"result": "This kind missed most of the marks that were set before it was compared with measurements. Only its levels passed. The figures are HSE06's, mostly for Si, Ge and GaN, and no gate oxide or silicon nitride was checked.", "levels": "Passed in HSE06 and DD-r²SCAN, and missed in the other two. 55 of 57 were found, and missed by 0.13 eV on average (10% of the gap), and by up to 0.67. DD-r²SCAN's missed by 0.13, HISS's by 0.18 and r²SCAN's by 0.28. Differences within a host missed by 0.14 eV, which is 90% of their mean size, though those over 0.2 eV had the right sign in 93% of pairs. The only three in oxides (Ga₂O₃ and ZnO) were all about 0.4 eV too shallow (34 to 71% of their depth). HSE06's gaps of GaN and AlN are 8% too narrow, and the other hybrids' 5 to 16% too wide. Oxides' gaps may be further off.", "relaxation_energies": "Missed. 20 were too large by 0.17 eV on average (53% of the measured mean), as an offset and not a factor, and the other hybrids' were larger still. In GaN about 0.07 eV of that comes from how the measured ones are defined. Changes within a host were good to 28%, and those over 0.1 eV had the right sign in 96% of pairs. Ten phonon energies were 37% too low, largely as they leave out the ions beyond the cell.", "light": "Missed. All 16 energies were too low, by 0.45 eV on average (17%; DD-r²SCAN's missed by 12% and HISS's by 11%) and by up to 1.3 in ZnO, though changes over 0.2 eV within a host all had the right sign. Ten widths in GaN were within 11% on average, but their order was unreliable.", "cross_sections": "Missed badly. 30 of 44 got a value. The 16 that release under three times their relaxation energy were off by a median factor of 10, and by up to 10⁵. The other 14 were off by a median factor of about 6,000, and by up to 10¹⁰ or more, nearly all too low, as were all 7 at attractive centres.", "barriers": "Missed. The cross-sections' own had a value for only 11, which missed by 0.02 eV on average, or as much as their size. Of the 16 classical barriers on the curves, 8 were under 0.1 eV, and the rest were 0.12 to 2.3 eV. So a high barrier or a small cross-section here doesn't show that the real capture is slow."}, "known_error": "A random sample, of 69 levels of 25 defects, was repeated in HSE06 in a cell about twice as large, at one k-point. In gaps over 2 eV the levels moved by 0.3% of the gap on average, the relaxation energies by 1.5% of their mean and the barriers by 5% of theirs. In narrower gaps those were 1.3%, 7% and 27%, the last mostly in a few cases. Cross-sections typically moved under twofold, but at worst by over 10⁵ (in Ge). By the later, fuller set of those repeats, about one in nine distances between the minima, and one in seven Huang–Rhys factors, moved by 10% or more. Searching 26 crossings in all coordinates changed their barriers by about 20% of their mean, and lowered 5 by over 0.1 eV. In a small cell, VASP's HSE06 repeated 172 sums of the two relaxation energies to 0.3% of their mean in the wider gaps, and to 0.5% in the narrower. In one more it ended in another electronic state, and was 55% higher. A barrier that rests on an extended curve is rough. Searching 61 defects again, with three times the random moves, found a lower state at 7 of their 183 stable charges (4%).", "definitions": "Q is the mass-weighted distance along the straight line from the higher charge's minimum (x = 0) to the lower's (x = 1). A charge's relaxation energy is its energy at the other's structure above its own minimum. Its phonon energy is from the cell's curvature along Q about that minimum, and its Huang–Rhys factor counts the phonons in its relaxation. A barrier on the curves is the least classical energy at which the two states meet, with the carrier at its band's edge. Tunnelling or a crossing off the line can make a real activation energy far lower, and a repulsive centre's field adds to it. Marcus's is (released − λ)²/4λ, for the mean relaxation energy λ, where the two are within twofold. A capture is inverted if it releases more than the final charge's relaxation energy. Light's energies are vertical ones, between the level and that band's edge. They're given where they lie in the gap and both charges keep the carrier on the defect, and don't show that it glows. A width is at half height, for a Gaussian. It takes one vibration along the line for all those in the cell, and so is narrower than they would give wherever soft and stiff ones both take part. A cross-section is for direct capture by many phonons alone, into one final structure, and is the coefficient over √(3kT/m), with the density-of-states mass. It leaves out capture through excited or hydrogen-like states, other vibrations, Auger capture and light, so a real one can be far larger. The carrier is taken to be in its band, though many oxides trap holes by themselves. A host's atom between the sites, with an empty site beside it, has sometimes just swung aside by about 1 Å, with its bonds whole. A small v is a vacancy.", "notes_with_values_in_HSE06_unless_they_name_another_method": ["In this host HSE06 traps a hole with no defect, about 0.11 eV from its band's edge. So a defect binds one only by as much as its level is deeper than that.", "Some of these results are doubtful; see the notes after them."], "band_gap_eV": {"HSE06": 5.72, "DD-r²SCAN": 6.58, "HISS": 6.58, "r²SCAN": 4.59}, "level_above_valence_band_eV": {"HSE06": 0.34, "DD-r²SCAN": 0.84, "HISS": 0.87}, "distance_between_the_minima_u½Å": {"HSE06": 3.16, "DD-r²SCAN": 3.29, "HISS": 3.4}, "longest_move_of_an_atom_Å": {"HSE06": 0.16, "DD-r²SCAN": 0.17, "HISS": 0.17}, "part_of_each_relaxation_energy_from_ions_beyond_the_cell_eV": 0.28, "states": [{"charge": 1, "net_spin_μB": 1, "structure_in_HSE06": "One F lies on a 3-fold site of O, with 2 Hf at 2.13 to 2.15 Å, 1 In at 2.38 Å and 4 O at 2.54 to 2.71 Å. One In lies on a 7-fold site of Hf, with 6 O at 2.08 to 2.30 Å and 1 F at 2.38 Å. Those two atoms are 2.38 Å apart.", "relaxation_is_a_rough_one_from_an_extended_curve_in": "HSE06, DD-r²SCAN and HISS", "relaxation_energy_eV": {"HSE06": 1.05, "DD-r²SCAN": 1.14, "HISS": 1.35}, "phonon_energy_meV": {"HSE06": 26, "DD-r²SCAN": 27, "HISS": 28}, "Huang_Rhys_factor": {"HSE06": 33.0, "DD-r²SCAN": 35.0, "HISS": 42.0}}, {"charge": 0, "net_spin_μB": 0, "structure_in_HSE06": "One F lies on a 3-fold site of O, with 2 Hf at 2.13 to 2.15 Å, 1 In at 2.37 Å and 4 O at 2.55 to 2.71 Å. One In lies on a 7-fold site of Hf, with 6 O at 2.09 to 2.33 Å and 1 F at 2.37 Å. Those two atoms are 2.37 Å apart.", "relaxation_energy_eV": {"HSE06": 1.25, "DD-r²SCAN": 1.34, "HISS": 1.43}, "phonon_energy_meV": {"HSE06": 29, "DD-r²SCAN": 30, "HISS": 30}, "Huang_Rhys_factor": {"HSE06": 36.0, "DD-r²SCAN": 39.0, "HISS": 42.0}}], "electron_capture": {"reaction": "F_O–In_Hf(+1) + e⁻ → F_O–In_Hf(0)", "centre": "attractive", "energy_released_eV": {"HSE06": 5.38, "DD-r²SCAN": 5.75, "HISS": 5.7}, "barrier_on_the_curves_eV": {"HSE06": "over 2.5", "DD-r²SCAN": "over 2.5", "HISS": "over 2.5"}, "Marcus's_barrier_eV": {"HSE06": "over 2.5", "DD-r²SCAN": "over 2.5", "HISS": "over 2.5"}, "emitted_light_eV": {"HSE06": 4.12, "DD-r²SCAN": 4.4, "HISS": 4.27}, "its_width_at_0_K_eV": {"HSE06": 0.54, "DD-r²SCAN": 0.54, "HISS": 0.55}, "doubts_on_the_cross_section": "In HSE06 the capture releases over three times its relaxation energy, where one vibration gives far too little, and other routes usually take over. An attractive centre often captures much faster through its hydrogen-like states.", "direct_multiphonon_cross_section_at_300_K_cm²": {"HSE06": "under 1e-24", "DD-r²SCAN": "under 1e-24", "HISS": "under 1e-24"}, "in_HSE06": {"coupling_eV_per_u½Å": 0.01, "coupling_taken_at": "F_O–In_Hf(+1)", "Sommerfeld_factor_at_300_K": 10.0}}, "hole_capture": {"reaction": "F_O–In_Hf(0) + h⁺ → F_O–In_Hf(+1)", "centre": "neutral", "energy_released_eV": {"HSE06": 0.34, "DD-r²SCAN": 0.84, "HISS": 0.87}, "barrier_rests_on_an_extended_curve_in": "HSE06, DD-r²SCAN and HISS", "barrier_on_the_curves_eV": {"DD-r²SCAN": 0.03, "HISS": 0.05}, "Marcus's_barrier_eV": {"HSE06": 0.14, "DD-r²SCAN": 0.03, "HISS": 0.05}, "absorbed_light_that_frees_the_carrier_eV": {"HSE06": 1.6, "DD-r²SCAN": 2.18, "HISS": 2.3}, "doubts_on_the_cross_section": "A value over 1.4e-14 cm² passes what s-wave scattering allows at 300 K, so it only shows that the capture is very fast.", "direct_multiphonon_cross_section_at_300_K_cm²": {"HSE06": 6.2e-16, "DD-r²SCAN": 4e-14, "HISS": 1.6e-14}, "its_range_among_the_hybrids_in_decades": 1.8, "in_HSE06": {"coupling_eV_per_u½Å": 0.049, "coupling_taken_at": "F_O–In_Hf(+1)", "Sommerfeld_factor_at_300_K": 1.0, "coefficient_at_300_K_cm³_per_s": 4.1e-09, "cross_section_cm²": {"150 K": 9.9e-17, "450 K": 1.5e-15}, "its_activation_energy_near_300_K_eV": 0.06}}, "agreement_between_methods": {"the_level_lies": {"in the gap's lower half": "HSE06, DD-r²SCAN and HISS"}, "the_lower_barrier_on_the_curves_is": {"the hole's": "HSE06, DD-r²SCAN and HISS"}, "the_electron's_capture_is": {"inverted": "HSE06, DD-r²SCAN and HISS"}, "the_hole's_capture_is": {"not inverted": "HSE06, DD-r²SCAN and HISS"}, "range_of_λ_among_the_hybrids_as_percent_of_its_mean": 19}, "atoms_in_HSE06": {"orbital_that_takes_the_carrier": "By Löwdin's projections at x = 0.5 and one k-point, which can make like atoms differ, it has 61% on O5 (mostly p), 10% on O10 (mostly p) and 6% on O9 (mostly p), and 6% on the half of the atoms that is furthest from the defect.", "bonds_and_near_distances_that_change_most_Å_from_+1_to_0": ["Hf3–O5 2.264 → 2.116", "Hf4–O5 2.140 → 2.013", "O5–In1 2.200 → 2.096", "Hf4–O11 2.165 → 2.264", "Hf4–O12 2.086 → 2.184", "O3–In1 2.185 → 2.263"], "columns": "atom | place at x = 0, in Å from the defect's middle | move to x = 1, in Å | moments at x = 0 and 1, in μB | Bader charges likewise", "nearest_atoms": ["F1 | 0.45 -0.43 1.01 | 0.00 0.02 0.02 | 0.00 0.00 | -0.81 -0.81", "In1 | -0.45 0.43 -1.01 | 0.08 -0.07 -0.04 | 0.01 0.00 | 2.06 2.06", "O1 | 1.41 1.31 -0.67 | 0.00 0.07 0.05 | 0.03 0.00 | -1.32 -1.34", "O2 | -1.09 1.82 -2.45 | 0.02 -0.02 0.00 | 0.00 0.00 | -1.38 -1.38", "Hf1 | 2.20 0.77 1.21 | 0.01 0.01 0.00 | 0.00 0.00 | 2.78 2.78", "Hf2 | -0.89 -1.96 1.69 | 0.01 0.00 -0.01 | 0.00 0.00 | 2.79 2.79", "O3 | -1.50 1.88 0.24 | 0.02 -0.01 -0.01 | 0.00 0.00 | -1.39 -1.39", "O4 | -1.87 -0.85 0.06 | 0.00 -0.01 0.00 | 0.00 0.00 | -1.39 -1.39", "O5 | 0.82 -1.25 -1.63 | -0.04 -0.01 -0.05 | 0.78 0.00 | -0.82 -1.34", "O6 | -1.51 -0.79 -2.66 | -0.07 -0.01 -0.01 | 0.00 0.00 | -1.39 -1.40", "O7 | -0.07 -1.21 3.50 | 0.00 -0.01 0.00 | 0.00 0.00 | -1.36 -1.36", "O8 | 0.89 -2.95 1.91 | 0.01 0.01 -0.02 | 0.00 0.00 | -1.36 -1.36", "Hf3 | 0.02 -1.92 -3.64 | 0.03 0.05 0.07 | 0.00 0.00 | 2.77 2.77", "O9 | 1.21 -0.38 -4.24 | 0.01 0.01 -0.07 | 0.04 0.00 | -1.34 -1.36", "Hf4 | 2.64 -2.36 -1.41 | -0.15 0.07 -0.01 | 0.00 0.00 | 2.76 2.77", "O10 | 1.30 -3.72 -0.69 | 0.04 -0.12 -0.01 | 0.08 0.00 | -1.32 -1.36", "O11 | 3.67 -3.37 0.21 | -0.02 0.02 0.01 | 0.00 0.00 | -1.41 -1.41", "O12 | 4.12 -3.45 -2.40 | -0.04 0.03 0.00 | 0.00 0.00 | -1.40 -1.41"]}, "curves_in_HSE06": {"columns": "x | Q in u½Å | the cell's energy in eV above its own minimum, of F_O–In_Hf(+1) | of F_O–In_Hf(0). Brackets mark a point that the curve leaves out, as one charge's electrons are changing their state there or before it, and a dash one that wasn't obtained.", "points": ["-1.73 | -5.46 | 2.601 | 6.644", "-1.27 | -4.02 | 1.402 | 4.694", "-0.84 | -2.65 | 0.604 | 3.135", "-0.42 | -1.34 | 0.152 | 1.918", "0.00 | 0.00 | 0.000 | 0.968", "0.25 | 0.79 | 0.050 | 0.553", "0.50 | 1.58 | 0.187 | 0.250", "0.75 | 2.37 | (0.355) | 0.063", "1.00 | 3.16 | (0.395) | 0.000", "1.37 | 4.34 | (0.531) | 0.148", "1.75 | 5.53 | (0.966) | 0.612", "2.12 | 6.70 | (1.736) | 1.414", "2.49 | 7.89 | (2.904) | 2.617"]}, "host_crystal": {"primitive_cell_Å": ["5.1136 0.0000 -0.0068", "0.0000 5.1816 0.0000", "-0.8647 0.0000 5.2237"], "supercell_matrix": [[-1, 2, -1], [1, 2, 1], [2, -1, -1]], "nearest_image_Å": 12.4, "means_over_directions_in_r²SCAN": {"optical_permittivity": 4.55, "static_permittivity": 17.6, "mean_longitudinal_optical_phonon_meV": 83}, "masses_of_one_band_and_valley_in_HSE06": {"electron": {"density_of_states": 1.6, "harmonic_mean": 1.3}, "hole": {"density_of_states": 3.1, "harmonic_mean": 2.7}}}, "notes_on_the_results": {"notes_with_values_in_HSE06_unless_they_name_another_method": ["In r²SCAN a carrier spread over the cell on relaxing, so there are no values.", "With no defect, this host traps two holes in HSE06 as an O–O bond, and this level is little deeper than that, if at all. "]}, "run_times": ["HSE06 relaxation and search for lower electronic states in our DFT code, 3 runs (144 atoms): 32 to 40 s each on one H100.", "HSE06 in our DFT code: both charges' relaxations, the points of both curves, and the searches for lower electronic states (144 atoms): 274 s on one H100.", "HSE06 relaxation of the perfect supercell, and band edges in the primitive cell, in our DFT code (144 atoms): 19 s on one H200.", "HSE06 electron–phonon couplings with the band edges in our DFT code (144 atoms): 134 s on one H100.", "DD-r²SCAN in our DFT code: both charges' relaxations, the points of both curves, and the searches for lower electronic states (144 atoms): 441 s on one H100.", "DD-r²SCAN relaxation of the perfect supercell, and band edges in the primitive cell, in our DFT code (144 atoms): 26 s on one H200.", "HISS in our DFT code: both charges' relaxations, the points of both curves, and the searches for lower electronic states (144 atoms): 326 s on one H100.", "HISS relaxation of the perfect supercell, and band edges in the primitive cell, in our DFT code (144 atoms): 49 s on one H200.", "r²SCAN in our DFT code: both charges' relaxations, the points of both curves, and the searches for lower electronic states (144 atoms): 1,407 s on 32 vCPUs (AMD EPYC 9755).", "r²SCAN relaxation of the perfect supercell, and band edges in the primitive cell, in our DFT code (144 atoms): 21 s on 32 vCPUs (AMD EPYC)."]}